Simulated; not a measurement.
{"material": "amorphous Y₀.₆Er₀.₄O₁.₅ on 4H-SiC", "family": "amorphous insulators on GaN and silicon carbide", "design": {"channel": "4H-SiC", "host": "Y", "guest": "Er", "share": 0.4, "nitrogen": 0}, "what": "one cell of amorphous Y₀.₆Er₀.₄O₁.₅", "formula": "Er16Y24O60", "method": "Quenched from the melt with the learned potential PET-MAD, which also gave the vibrations, and relaxed with its cell in r²SCAN (our DFT code). The gap with vibrations is from one snapshot, so its difference from the gap at rest is noisy. A gap is at Γ. It passes over one filled level for every 20 anions, and up to as many empty ones that are spread over fewer than ten atoms. The optical permittivity is from r²SCAN in VASP.", "check_against_measurements": {"summary": "Barriers for holes were compared with 18 photoemission values from three groups, mostly of simple oxides on GaN. A change of insulator within one group's values was 0.63 eV off, against 1.03 eV for predicting no change, but among the metal oxides alone it was hardly better than predicting no change. Barriers for electrons failed the same check (1.6 eV off, no better than no change), and oxynitrides, the interface's own dipole and the other properties are unchecked.", "properties": {"barrier for holes": {"bar": "missed, with an error in a change of 0.63 eV, where 0.5 was allowed and predicting no change gives 1.03", "least_change_taken_as_resolved": "0.65 eV"}}, "failed": {"barrier for electrons": "an error in a change of 1.63 eV, against a bar of 0.50 and 1.60 for predicting no change"}}, "known_limit": "Against 12 measured cases on GaN and SiC, ten of this method's conduction edges were within about 0.8 eV, as often high as low. MgO's was about 3 eV too low, and that of an oxide of Al and Ti 1.5 eV too high. So a change in the barrier for electrons between insulators was no better than predicting none. Where our DFT code holds a lanthanide's 4f shell in the core, it uses pslibrary's PAW files with an added f projector. That projector was set by agreement with VASP, so a repeat in VASP isn't wholly independent.", "caveats": ["The learned potential treated Er as Y. DFT has Er with its 4f shell in the core, so the edges leave out any 4f levels.", "By our own rule, a cell is partly crystallised if its cations' strongest Bragg peak is over half a perfect crystal's. Glassy ones have 0.15 to 0.4 of it, and some lie between.", "The hybrid's gaps of these glasses can miss those of real films by about 2 eV either way. Silica's is 9.9 eV against a measured 8.9 (Afanas'ev and Stesmans, 2000), and MgO's barriers on GaN are 2.3 eV for holes and 0.1 for electrons, against a measured 1.2 and 2.8 (Supardan and colleagues, 2019)."], "quench_ps": 13.8, "partly_crystallised": true, "density_g_cm3": 6.558, "optical_permittivity_zz": 3.791, "gap_ev": {"r2scan": 3.99, "hse06": 4.976, "dielectric_dependent_pbe0": 5.832, "dielectric_dependent_pbe0_with_vibrations": 5.515}, "cations": {"Er": {"anions_around": 6.188, "median_bond_angstrom": 2.257}, "Y": {"anions_around": 6.333, "median_bond_angstrom": 2.293}}, "largest_force_left_ev_angstrom": 0.039, "structure_from_learned_potential": {"lattice_angstrom": [[11.537, 0.0, 0.0], [0.0, 11.537, 0.0], [0.0, 0.0, 11.537]], "sites_fractional": [["O", 0.9366, 0.7116, 0.1421], ["Y", 0.7785, 0.3279, 0.1296], ["O", 0.4302, 0.1523, 0.5448], ["O", 0.6493, 0.3849, 0.2539], ["Y", 0.0435, 0.2338, 0.1983], ["Y", 0.5645, 0.9728, 0.3364], ["O", 0.9115, 0.9877, 0.7614], ["Y", 0.484, 0.5743, 0.4873], ["O", 0.925, 0.0956, 0.5417], ["O", 0.1318, 0.6237, 0.3803], ["Er", 0.3142, 0.0924, 0.6784], ["O", 0.1436, 0.4892, 0.8566], ["Y", 0.5426, 0.0771, 0.9133], ["O", 0.3589, 0.7259, 0.474], ["O", 0.6881, 0.0059, 0.471], ["Er", 0.2779, 0.6065, 0.9544], ["Er", 0.5389, 0.8085, 0.761], ["Y", 0.2865, 0.4335, 0.2143], ["O", 0.3669, 0.7203, 0.8069], ["Er", 0.3133, 0.9982, 0.148], ["O", 0.1152, 0.3921, 0.2914], ["O", 0.9628, 0.3985, 0.5276], ["Y", 0.1316, 0.447, 0.4746], ["Er", 0.3352, 0.2933, 0.9687], ["O", 0.6892, 0.8931, 0.2128], ["O", 0.1741, 0.8617, 0.211], ["O", 0.3625, 0.2374, 0.7896], ["O", 0.241, 0.913, 0.6918], ["O", 0.4666, 0.637, 0.0304], ["Y", 0.8095, 0.7533, 0.2692], ["Y", 0.0611, 0.9591, 0.6316], ["O", 0.4299, 0.4274, 0.5882], ["Er", 0.7763, 0.039, 0.1076], ["O", 0.1692, 0.0271, 0.4849], ["O", 0.8767, 0.294, 0.2903], ["O", 0.6923, 0.1957, 0.0069], ["O", 0.3716, 0.3145, 0.3268], ["O", 0.8814, 0.5887, 0.3493], ["O", 0.4163, 0.5662, 0.2951], ["Y", 0.2953, 0.7213, 0.2938], ["Y", 0.2653, 0.7305, 0.6331], ["Er", 0.7981, 0.4194, 0.418], ["Er", 0.8159, 0.6011, 0.0], ["O", 0.1858, 0.5525, 0.6284], ["O", 0.5446, 0.6647, 0.6474], ["O", 0.882, 0.4904, 0.8527], ["Y", 0.0161, 0.3812, 0.9422], ["O", 0.6703, 0.6893, 0.8642], ["Y", 0.0221, 0.6251, 0.7748], ["Y", 0.7556, 0.0469, 0.6419], ["O", 0.1789, 0.1139, 0.2522], ["O", 0.937, 0.84, 0.3961], ["O", 0.6971, 0.8876, 0.7094], ["O", 0.8871, 0.6351, 0.6398], ["O", 0.4444, 0.9832, 0.7798], ["O", 0.9261, 0.7265, 0.9045], ["O", 0.6396, 0.4225, 0.7477], ["Y", 0.0686, 0.9697, 0.3314], ["Er", 0.5074, 0.238, 0.2138], ["O", 0.1626, 0.9916, 0.9853], ["O", 0.6768, 0.4526, 0.0004], ["O", 0.4192, 0.0817, 0.2907], ["Er", 0.5585, 0.2824, 0.6122], ["O", 0.193, 0.2916, 0.5698], ["O", 0.1205, 0.1141, 0.7375], ["Y", 0.0104, 0.24, 0.6295], ["O", 0.0764, 0.7683, 0.6339], ["Er", 0.2927, 0.1686, 0.4103], ["Y", 0.8043, 0.1346, 0.3856], ["O", 0.9373, 0.2182, 0.0385], ["Y", 0.029, 0.5608, 0.2211], ["O", 0.933, 0.2564, 0.8041], ["O", 0.4377, 0.8468, 0.2358], ["O", 0.6886, 0.6626, 0.1466], ["Y", 0.8062, 0.8621, 0.861], ["O", 0.4194, 0.915, 0.0055], ["O", 0.9118, 0.9542, 0.0012], ["Er", 0.2855, 0.8897, 0.8739], ["O", 0.4339, 0.388, 0.1025], ["Y", 0.5554, 0.8069, 0.0853], ["O", 0.207, 0.5996, 0.1392], ["O", 0.173, 0.3233, 0.0612], ["O", 0.6614, 0.9383, 0.9714], ["O", 0.6504, 0.1702, 0.7551], ["O", 0.6677, 0.5311, 0.4937], ["Y", 0.9829, 0.688, 0.4891], ["Er", 0.0089, 0.0891, 0.8976], ["Y", 0.7162, 0.5835, 0.6701], ["Er", 0.0523, 0.8279, 0.0417], ["O", 0.664, 0.1256, 0.2488], ["Er", 0.2889, 0.4078, 0.7077], ["O", 0.1586, 0.7458, 0.9103], ["O", 0.4252, 0.1496, 0.0523], ["O", 0.9252, 0.0626, 0.2471], ["O", 0.7196, 0.2628, 0.5112], ["Y", 0.5461, 0.5362, 0.8824], ["Er", 0.5569, 0.5264, 0.1689], ["O", 0.9216, 0.461, 0.0925], ["Y", 0.7496, 0.3096, 0.8506], ["O", 0.3764, 0.4607, 0.8715]]}, "structure_after_r2scan": {"lattice_angstrom": [[11.233, -0.018, -0.203], [-0.018, 11.556, -0.918], [-0.203, -0.918, 11.331]], "sites_fractional": [["O", 0.9787, 0.7937, 0.2121], ["Y", 0.7896, 0.342, 0.1376], ["O", 0.4262, 0.1063, 0.5113], ["O", 0.6491, 0.4144, 0.2576], ["Y", 0.0548, 0.2452, 0.2083], ["Y", 0.5618, 0.0219, 0.335], ["O", 0.9089, 0.9549, 0.7613], ["Y", 0.4957, 0.5097, 0.4681], ["O", 0.9111, 0.1233, 0.5679], ["O", 0.1833, 0.7079, 0.3649], ["Er", 0.3114, 0.0405, 0.6422], ["O", 0.1364, 0.4747, 0.8374], ["Y", 0.5473, 0.0486, 0.9017], ["O", 0.4163, 0.6766, 0.5372], ["O", 0.6721, 0.0902, 0.4935], ["Er", 0.2793, 0.605, 0.9396], ["Er", 0.5212, 0.7468, 0.6892], ["Y", 0.2914, 0.4491, 0.207], ["O", 0.3958, 0.6989, 0.8209], ["Er", 0.3193, 0.0137, 0.1266], ["O", 0.1222, 0.4347, 0.2961], ["O", 0.9065, 0.488, 0.5646], ["Y", 0.0638, 0.4335, 0.4753], ["Er", 0.3284, 0.2873, 0.9391], ["O", 0.7032, 0.9236, 0.2195], ["O", 0.2049, 0.8816, 0.1881], ["O", 0.2899, 0.2254, 0.7416], ["O", 0.2356, 0.8634, 0.6548], ["O", 0.4469, 0.6512, 0.0568], ["Y", 0.812, 0.7945, 0.294], ["Y", 0.0437, 0.9161, 0.618], ["O", 0.4242, 0.3565, 0.5583], ["Er", 0.7897, 0.0508, 0.1173], ["O", 0.1522, 0.0246, 0.5067], ["O", 0.9047, 0.3295, 0.3227], ["O", 0.6785, 0.2006, 0.0231], ["O", 0.3975, 0.3526, 0.3214], ["O", 0.8889, 0.6232, 0.3644], ["O", 0.4261, 0.5829, 0.2917], ["Y", 0.3267, 0.738, 0.2392], ["Y", 0.2264, 0.696, 0.5479], ["Er", 0.7825, 0.4695, 0.4001], ["Er", 0.8076, 0.5924, 0.004], ["O", 0.181, 0.5331, 0.6087], ["O", 0.5671, 0.5665, 0.6845], ["O", 0.8601, 0.4553, 0.8474], ["Y", 0.0245, 0.388, 0.947], ["O", 0.6671, 0.6911, 0.9194], ["Y", 0.0228, 0.6168, 0.7652], ["Y", 0.7649, 0.006, 0.6314], ["O", 0.1882, 0.1305, 0.2691], ["O", 0.8652, 0.8757, 0.4861], ["O", 0.6927, 0.8395, 0.6773], ["O", 0.834, 0.6596, 0.7319], ["O", 0.438, 0.9538, 0.7526], ["O", 0.9369, 0.7048, 0.9434], ["O", 0.6262, 0.3674, 0.7606], ["Y", 0.0873, 0.9803, 0.3221], ["Er", 0.5214, 0.2541, 0.1796], ["O", 0.1728, 0.9814, 0.9801], ["O", 0.678, 0.4468, 0.0101], ["O", 0.4314, 0.1249, 0.2616], ["Er", 0.571, 0.2365, 0.6032], ["O", 0.1616, 0.2924, 0.5332], ["O", 0.1311, 0.0559, 0.7513], ["Y", 0.0673, 0.1945, 0.6602], ["O", 0.0303, 0.7278, 0.617], ["Er", 0.3228, 0.219, 0.4104], ["Y", 0.8154, 0.1828, 0.4127], ["O", 0.9259, 0.2098, 0.0595], ["Y", 0.0427, 0.6131, 0.2444], ["O", 0.9608, 0.2321, 0.8263], ["O", 0.4557, 0.8771, 0.2341], ["O", 0.7018, 0.6746, 0.1639], ["Y", 0.8028, 0.8258, 0.8589], ["O", 0.4292, 0.9166, 0.9924], ["O", 0.9231, 0.9494, 0.0046], ["Er", 0.293, 0.8671, 0.8473], ["O", 0.4342, 0.3925, 0.0851], ["Y", 0.5732, 0.8129, 0.0707], ["O", 0.2027, 0.6028, 0.1186], ["O", 0.1763, 0.3133, 0.0532], ["O", 0.6773, 0.9411, 0.9746], ["O", 0.6532, 0.1324, 0.7535], ["O", 0.6749, 0.5986, 0.4922], ["Y", 0.8341, 0.7118, 0.5595], ["Er", 0.0148, 0.0687, 0.904], ["Y", 0.748, 0.4855, 0.6782], ["Er", 0.0633, 0.8315, 0.0401], ["O", 0.681, 0.1634, 0.2571], ["Er", 0.2858, 0.3986, 0.6822], ["O", 0.1612, 0.7358, 0.8861], ["O", 0.4184, 0.1545, 0.0169], ["O", 0.9363, 0.084, 0.2713], ["O", 0.7005, 0.3413, 0.5132], ["Y", 0.5411, 0.5372, 0.8631], ["Er", 0.5608, 0.5416, 0.1577], ["O", 0.9272, 0.4803, 0.1045], ["Y", 0.747, 0.2813, 0.8647], ["O", 0.3726, 0.4466, 0.8579]]}, "run_times": ["r²SCAN and HSE06 on the channel's crystal in our DFT code (8 atoms): 8 s on 16 vCPUs (Intel Xeon).", "melt, quench and vibrations of the glass with PET-MAD, 6 runs (100 atoms): 2,174 to 2,250 s each on 4 vCPUs (AMD EPYC).", "r²SCAN relaxation of the glass in our DFT code, 6 runs (100 atoms): 109 to 441 s each on 16 vCPUs (AMD EPYC, Intel Xeon).", "levels of the glass in our DFT code, once with HSE06 and twice with dielectric-dependent PBE0, 6 runs (100 atoms): 219 to 550 s each on 16 vCPUs (AMD EPYC, Intel Xeon).", "melt and quench of the insulator on the channel with PET-MAD, 10 runs (275 atoms): 1,097 to 1,901 s each on 16 vCPUs (AMD EPYC).", "r²SCAN relaxation of the stack in our DFT code, 10 runs (371 atoms): 207 to 503 s each on 16 vCPUs (AMD EPYC, Intel Xeon)."]}